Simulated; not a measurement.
{"formula": "Mg3In2Se6", "space_group": "R3", "property": "Seebeck coefficient against doping and temperature", "of": {"carriers": "holes"}, "method": {"name": "Boltzmann equation at a constant relaxation time, on HSE06's bands with spin–orbit coupling, as our own script fitted them to its levels and r²SCAN's", "program": "The DFT code and BoltzTraP2 26.3.1", "known_error": "In our only tests with gaps over 1 eV in r²SCAN, on three oxides and TiCoSb, whose gaps reach 2.2 eV, it fell short of all 14 measured coefficients, typically by a third."}, "notes": ["BoltzTraP2 interpolated the bands from 99 k-points that symmetry leaves distinct, and misses further points near the edges by about 1 meV.", "Each mass is that of one parabolic band with as many holes and the same conductivity or Seebeck coefficient.", "The values without an axis are for grains of all orientations side by side.", "While one sign of carrier conducts, the coefficient depends on how the relaxation time changes with energy, and not on its length. The second set of values has scattering in proportion to the density of states, which in doped crystals missed measurements by more, nearly always falling short, and sometimes had the wrong sign.", "The highest power factor is sought among the dopings of 10¹⁷ to 10²¹ per cm³ that give the coefficient the carriers' own sign, and leave the Fermi level within 0.5 eV of the gap.", "Doping only moves the Fermi level in the static crystal's bands, which is crude at 10²¹ per cm³. Phonon drag and polarons are left out, and whether the crystal can be so doped or so heated isn't calculated.", "The remaining notes are on the crystal's structure and ground state.", "The gap in r²SCAN+rVV10 is typically 20 to 30% too narrow, by our tests."], "structure": {"cell": {"a": 7.226, "c": 20.198}, "sites": [["Mg", "9b", 0.0021, 0.3171, 0], ["In", "3a", 0, 0, 0.1636], ["In", "3a", 0, 0, 0.4993], ["Se", "3a", 0, 0, 0.2941], ["Se", "3a", 0, 0, 0.6287], ["Se", "3a", 0, 0, 0.9525], ["Se", "9b", 0.0223, 0.3542, 0.4614]], "relaxed_in": "r²SCAN+rVV10", "starting_structure": "a calculated one, made by putting other elements into a structure from the Materials Project or the Crystallography Open Database and relaxing it with the learned potential PET-OMat"}, "values": {"net_doping_per_cm3": [1e+18, 1e+19, 1e+20, 1e+21], "seebeck_coefficient_microvolt_per_K": {"300 K": [533, 338, 160, 50], "600 K": [637, 440, 248, 90], "900 K": [692, 494, 298, 119]}, "seebeck_coefficient_with_scattering_by_density_of_states_microvolt_per_K": {"300 K": [461, 267, 99, 4], "600 K": [564, 366, 177, 32], "900 K": [624, 426, 232, 65]}, "seebeck_coefficient_by_axis_microvolt_per_K": {"a": {"300 K": [552, 356, 179, 61], "600 K": [661, 463, 271, 108], "900 K": [717, 519, 324, 144]}, "c": {"300 K": [528, 333, 155, 46], "600 K": [630, 432, 241, 82], "900 K": [683, 485, 289, 108]}}, "conductivity_over_relaxation_time_1e18_per_ohm_m_s": {"300 K": [0.028, 0.28, 2.5, 16], "600 K": [0.021, 0.21, 2.0, 14], "900 K": [0.016, 0.16, 1.5, 12]}, "conductivity_over_relaxation_time_by_axis_1e18_per_ohm_m_s": {"a": {"300 K": [0.0085, 0.085, 0.82, 6.8], "600 K": [0.0075, 0.074, 0.73, 6.1], "900 K": [0.0064, 0.064, 0.63, 5.5]}, "c": {"300 K": [0.068, 0.66, 5.8, 34], "600 K": [0.047, 0.47, 4.4, 29], "900 K": [0.035, 0.35, 3.4, 24]}}, "fermi_level_below_the_valence_band_top_eV": {"300 K": [-0.1, -0.04, 0.04, 0.18], "600 K": [-0.26, -0.14, -0.01, 0.16], "900 K": [-0.45, -0.27, -0.09, 0.14]}, "conductivity_mass_in_electron_masses": {"300 K": [1.0, 1.0, 1.1, 1.8], "600 K": [1.4, 1.4, 1.4, 2.0], "900 K": [1.8, 1.8, 1.8, 2.4]}, "seebeck_mass_in_electron_masses": {"300 K": [1.4, 1.4, 1.4, 1.7], "600 K": [1.5, 1.5, 1.6, 1.6], "900 K": [1.6, 1.6, 1.6, 1.5]}, "highest_power_factor_over_relaxation_time_1e10_W_per_m_K2_s": {"300 K": 6.5, "600 K": 15, "900 K": 20}, "doping_at_that_power_factor_per_cm3": {"300 K": 1e+20, "600 K": 3e+20, "900 K": 5e+20}, "seebeck_coefficient_at_that_power_factor_microvolt_per_K": {"300 K": 138, "600 K": 160, "900 K": 176}, "gap_of_these_bands_eV": 1.96}, "ground_state": {"method": "r²SCAN+rVV10", "program": "dft", "energy_above_hull_meV_per_atom": 39, "magnetic_order": "none"}, "notes_on_the_results": {"notes": ["The bands are r²SCAN's, corrected by a fit to HSE06's own levels at 34 k-points. Near the edges the fit misses a point that is left out of it by about 1 meV, on average.", "The bands have a gap of 1.96 eV, against a gap of 1.50 eV in r²SCAN with spin–orbit coupling.", "Within 0.3 eV of their top, the valence bands have maxima at Γ (one valley) and at Γ (one valley, 0.26 eV lower)."]}, "run_times": {"this_property": ["r²SCAN single point, 2 runs (11 atoms): 13 s (50 k-points) and 22 s (5×5×5 k-mesh) on 4 vCPUs (AMD EPYC).", "r²SCAN single point with band energies, 2 runs (11 atoms, 50 k-points): 13 s (bands at 3 k-points) and 26 s (bands at 36 k-points) on 4 vCPUs (AMD EPYC).", "r²SCAN+SOC single point with band energies, 4 runs (11 atoms, 50 k-points): from 10 s (bands at 4 k-points) to 51 s (bands at 77 k-points) on 16 vCPUs (AMD EPYC), summing to 2.1 min.", "Gaussian-process model of a hybrid's correction to the bands, 3 runs: 2 s each on 4 vCPUs (Intel Xeon), summing to 6 s.", "HSE06+SOC single point with band energies, 3 runs (11 atoms, 16 k-points, light settings): from 2.0 min (bands at 9 k-points) to 2.9 min (bands at 12 k-points) on 32 vCPUs, summing to 7.3 min.", "BoltzTraP2, band interpolation and Boltzmann transport (11 atoms, 14 bands, 99 irreducible k-points): 7 s on 4 vCPUs (Intel Xeon).", "BoltzTraP2, band interpolation and search for valleys (11 atoms, 14 bands, 99 irreducible k-points): 3 s on 4 vCPUs (Intel Xeon).", "Together these used 4.6 vCPU-hours."]}}